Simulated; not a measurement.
{"formula": "MgRhPtAl", "space_group": "F-43m", "property": "optical response and colour of a metal", "method": {"name": "r²SCAN", "program": "dft", "known_error": "In our tests on 21 metals, its reflectance near 633 nm missed the measured one by 4 percentage points in the median, but by 19 to 28 in copper, TiN and AuAl₂, and in an earlier test by 38 in VN."}, "notes": ["The spectrum is that of independent particles, without local fields or spin–orbit coupling. The free electrons' damping isn't calculated, but taken as 0.1 eV. The transitions between bands are smeared by 0.1 eV, and their lifetimes, which would smooth peaks and dips, are left out.", "A reflectance is a flat surface's at normal incidence, and the colour is that of its mirror reflection in daylight. They and ε are means over polarisations. The film is free-standing and has that mean ε, and the sunlight is AM1.5G. The sphere is far smaller than the wavelength, and a value for a range is a mean over photon energy. The dip is the lowest clear local minimum from 390 to 750 nm, and its place is only rough.", "The lowest plasmon is taken as the first energy at which ε₁ rises through zero with an ε₂ under 2, or under 5 if that zero is sharp. The strongest peak of energy loss can lie far higher. Over 8 eV ε₁ often grazes zero, so the plasmon can be many eV wide, and another zero could have counted. Its energy hasn't been tested against measurement."], "structure": {"cell": {"a": 6.098}, "sites": [["Mg", "4a", 0, 0, 0], ["Rh", "4c", 0.25, 0.25, 0.25], ["Pt", "4d", 0.75, 0.75, 0.75], ["Al", "4b", 0.5, 0.5, 0.5]], "relaxed_in": "r²SCAN", "starting_structure": "a calculated one from the Alexandria database"}, "values": {"unscreened_plasma_energy_of_free_electrons_eV": 5.52, "lowest_plasmon_eV": 18.58, "interband_onset_eV": null, "reflectance_percent": {"450 nm": 39, "550 nm": 52, "633 nm": 56, "650 nm": 55}, "permittivity_at_633_nm": {"ε1": -3.8, "ε2": 16}, "dip_in_reflectance": {"wavelength_nm": 430, "reflectance_percent": 37}, "interband_ε2": {"0.5 eV": 40, "0.75 eV": 27, "1 eV": 22, "1.25 eV": 20, "1.5 eV": 19, "2 eV": 16, "3 eV": 10, "5 eV": 5.8}, "plasmonic_quality_−ε1/ε2_at_633_nm": 0.23, "colour_CIELAB": {"L*": 77, "a*": 0, "b*": 13, "C*": 13}, "sunlight_absorbed_by_an_opaque_piece_percent": 41, "daylight_through_a_10_nm_film_percent": 33, "absorption_of_a_small_sphere_in_water_um2_per_um3": {"400 to 700 nm": 21, "700 to 1350 nm": 6.7}, "mean_interband_ε2_from_800_to_2500_nm": 24}, "ground_state": {"method": "r²SCAN", "program": "dft", "energy_above_hull_meV_per_atom": 66, "magnetic_order": "none"}, "notes_on_the_results": {"notes": ["The mean ε₁ first rises through zero at 2.68 eV, but with an ε₂ of 9.2 that is too damped to count as a plasmon. The lowest zero that is sharp, or has little loss, is the plasmon at 18.58 eV.", "Up to 8 eV, the mean ε₂ of the transitions between bands has local peaks of 13 at 3.4 eV, 7.1 at 5.4 eV and 5.6 at 7.4 eV. It is already over 1 at 0.3 eV, the lowest energy that is looked at, so no onset is given. A clear window, in which it stays under 1 just above the plasmon, is looked for only where the plasmon lies under 5 eV.", "Between 0.5 and 5 eV, a small sphere of it in water absorbs with its most prominent peak at 2.64 eV, where its cross-section for each volume is 27 μm² per μm³ and ε is −0.41 + 9.4i. By 5 eV that cross-section has risen further, to 57. The sphere's plasmon needs ε₁ near −3.5 and a small ε₂."]}, "run_times": {"this_property": ["r²SCAN single point with independent-particle optics (4 atoms, 1,024 k-points, 54 bands, k·p interpolation between the k-points): 27 s on 4 vCPUs (AMD EPYC)."]}}